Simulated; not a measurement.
{"formula": "BiTaO4", "space_group": "Pnna", "property": "the electronic and static permittivities, Born charges and optical vibrations at Γ", "method": {"name": "the dielectric response, starting from the crystal as relaxed in r²SCAN+D4", "program": "our DFT code", "run_in": "r²SCAN+D4", "as_run": ["Our DFT code calculated the response to a field by perturbation theory in r²SCAN, and the vibrations at Γ from displacements in r²SCAN+D4, for the relaxed crystal."], "by_quantity": ["birefringence: r²SCAN, of the electrons alone, at long wavelengths; in size", "electronic permittivity: r²SCAN", "refractive index: r²SCAN, of the electrons alone, at long wavelengths"], "in_general": "Perturbation theory gives the electronic permittivity and, except in most magnets, the Born charges. Where it can't take the ground state's functional, another stands in. Harmonic vibrations give the ions' part. Against measurements, r²SCAN's electronic permittivity was typically 5% off (HSE06's 2%), at worst 31% high or 66% low, and the top frequency 3%. Across 120 crystals, r²SCAN's static permittivity was typically 4% off below 20, and 21% above. Our DFT code gives the electrons' response and force constants. A repeat uses VASP. Our own scripts take slopes where runs give only forces or Berry phases, impose symmetry and sum rules, find the modes, and apply Gonze and Lee's formulas."}, "notes": ["Our DFT code calculated the response to a field by perturbation theory in r²SCAN, and the vibrations at Γ from displacements in r²SCAN+D4, for the relaxed crystal."], "caution": "Some of these results are doubtful; see the notes after them.", "values": {"electronic_permittivity": "5.38 (in r²SCAN)", "static_permittivity": null, "refractive_index": "2.32 (in r²SCAN)", "birefringence": "0.068 (in r²SCAN)", "lowest_optical_vibration_at_Γ_in_cm⁻¹": 24, "highest_vibration_at_Γ_without_the_longitudinal_shift_in_cm⁻¹": 907, "highest_vibration_at_Γ_with_the_longitudinal_shift_in_cm⁻¹": 907}, "structure": {"cell": {"a": 5.644, "b": 11.764, "c": 4.969}, "sites": [["Bi", "4c", 0.25, 0, 0.223], ["Ta", "4d", 0.6374, 0.25, 0.25], ["O", "8e", 0.0852, 0.0978, 0.9132], ["O", "8e", 0.1413, 0.6951, 0.0055]], "relaxed_in": "r²SCAN+D4", "starting_structure": "a measured one from the Crystallography Open Database"}, "notes_on_the_results": {"notes": ["Electronic permittivity ε∞, with the ions held: 5.38 along a, 5.54 along b and 5.22 along c, with a mean of 5.38. Well below the gap and above the vibrations, the mean gives a refractive index of 2.320, and the birefringence is 0.068.", "Born charges in e, as means over directions: Bi +4.41 (principal values +3.89, +4.18 and +5.16), Ta +7.55, O1 −2.88 (principal values −4.68, −2.88 and −1.10), O2 −3.10 (principal values −5.57, −2.34 and −1.38).", "The static permittivity is too unsure to count as a result. It rests on a polar vibration so soft, at 24 cm⁻¹, that a small error in the forces would change it by more than a fifth. As calculated, the static permittivity would be 30.2 along a, 124 along b and 31.1 along c, with a mean of 61.9. The polar vibrations' mean frequency, weighted by what each adds and taken over inverse squares, is only roughly 41 cm⁻¹.", "Optical vibrations at Γ, without the longitudinal shift, run from 24 to 907 cm⁻¹, and number 69. The lowest one's kinetic energy is 64% Bi and 35% O, and the highest one's 99% O. With the field that a long polar wave brings, the polar vibrations reach 771 cm⁻¹ at most, so the highest frequency is still the 907 of one that isn't polar."], "on_the_method": {"caveats": ["The static permittivity is too unsure to count as a result. It rests on a polar vibration so soft, at 24 cm⁻¹, that a small error in the forces would change it by more than a fifth."]}}, "run_times": {"this_calculation": ["Our DFT code, r²SCAN+D4 finite-difference Γ-point phonons with their ground state (24 atoms, 24 k-points): 2.3 min on 16 vCPUs (AMD EPYC).", "Our DFT code, r²SCAN DFPT permittivity and Born charges with their ground state (24 atoms, 24 k-points, 6×6×6 k-mesh for the field's response in a reduced basis): 6.6 min on 16 vCPUs (Intel Xeon).", "Together these used 2.4 vCPU-hours."]}}